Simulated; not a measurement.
{"formula": "Mg2Pd3Cu", "space_group": "P-3m1", "property": "surface energy and work function", "of": {"face": "(0 0 0 1)", "termination": "half a plane of Pd, with Mg at 0.94 Å beneath it as cut"}, "method": {"name": "r²SCAN on a slab", "program": "dft", "known_error": "In our r²SCAN tests, work functions were 0.2 eV too low on average and up to 0.7 (37 faces of 16 crystals), and five elements' mean surface energies within 21% of measurement; compounds' are untested."}, "notes": ["The surface stress is rough: in our test on one face of a metal, it went from 0.8 to 1.9 N/m with the mesh and the thickness.", "The cut leaves half of one plane on each side, and a face that ends in a whole plane can have very different values.", "The cut breaks 30.4 Mg–Pd (2.69 to 2.72 Å), 18.2 Mg–Mg (3.14 Å), 18.2 Pd–Pd (3.08 Å) and 6.1 Pd–Cu (2.67 Å) bonds per nm², for the two new faces together.", "The slab is bare and stoichiometric. A learned potential (PET-OMat) chose its cut and starting positions, from which r²SCAN relaxed it. A reconstruction may have been missed, and no other thickness was tried."], "structure": {"cell": {"a": 4.359, "c": 5.333}, "sites": [["Mg", "2d", "1/3", "2/3", 0.1768], ["Pd", "1a", 0, 0, 0], ["Pd", "2d", "1/3", "2/3", 0.6664], ["Cu", "1b", 0, 0, 0.5]], "relaxed_in": "r²SCAN", "starting_structure": "a calculated one from the Alexandria database", "slab": {"atoms": 36, "thickness_A": 16.0, "surface_cell": {"a": 4.36, "b": 7.55, "gamma": 90.0}}}, "values": {"surface_energy_J_per_m2": 1.45, "work_function_eV": 3.79, "tensile_surface_stress_averaged_over_directions_N_per_m": 1.4, "outer_atoms_move_out_from_slab_middle_A": {"Pd": -0.36}}, "ground_state": {"method": "r²SCAN", "program": "dft", "energy_above_hull_meV_per_atom": 0, "magnetic_order": "none"}, "notes_on_the_results": {"notes": ["Another cut of this face gives 1.52 J/m², as the mean of its two sides."]}, "run_times": {"this_property": ["The learned potential PET-OMat, first guess at the structure, which DFT may not use (6 atoms): 7 s on 4 vCPUs (AMD EPYC).", "The learned potential PET-OMat, screening and relaxations of candidate slabs, 4 runs (at most 112 atoms): from 22 s (1 face) to 3.1 min (14 faces) on 16 vCPUs (AMD EPYC), summing to 4.4 min.", "r²SCAN relaxation in a fixed cell, 5 runs (cell with vacuum): from 26 s (18 atoms, 81 k-points, 5 steps) to 86 s (48 atoms, 35 k-points, 4 steps) on 16 vCPUs (Intel Xeon), summing to 4.1 min.", "r²SCAN single point, 7 runs: from 21 s (18 atoms, 169 k-points, cell with vacuum) to 3.1 min (48 atoms, 77 k-points, cell with vacuum) on 16 vCPUs (Intel Xeon), summing to 11 min.", "r²SCAN single point, 3 runs (6 atoms): from 33 s (13×13×13 k-mesh) to 3.0 min (2,640 k-points) on 4 vCPUs (Intel Xeon), summing to 6.3 min.", "Together these used 5.5 vCPU-hours.", "These runs were for 5 cuts of its faces together."]}}